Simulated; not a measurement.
{"formula": "KBe2B2O4(BO3)", "space_group": "Pmn2_1", "property": "band gap under pressure", "method": {"name": "r²SCAN, from cells of slightly less and more volume with the shape and atoms relaxed, at 0 K", "program": "dft", "known_error": "In our tests of r²SCAN on nine mostly stiff crystals without moments, the gap's dE/d ln V was on average 1.0 eV from the measured one and its dE/dP 7 meV per GPa, though a soft crystal's error per GPa can be many times that."}, "notes": ["The remaining notes are on the crystal's structure and ground state.", "A real form can lie above another if it is made at high pressure or temperature. DFT can also misrank two forms, as r²SCAN puts rutile above anatase, and hcp Co above bcc.", "The gap in r²SCAN is typically 20 to 30% too narrow, by our tests."], "caution": "Some of these results are doubtful; see the notes after them.", "structure": {"cell": {"a": 7.633, "b": 17.46, "c": 4.373}, "sites": [["K", "2a", 0, 0.135, 0], ["K", "2a", 0, 0.6453, 0.3925], ["Be", "4b", 0.1759, 0.4628, 0.2904], ["Be", "4b", 0.189, 0.9582, 0.9834], ["B", "2a", 0, 0.4908, 0.7978], ["B", "2a", 0, 0.9794, 0.4867], ["B", "4b", 0.1601, 0.8146, 0.0487], ["B", "4b", 0.1657, 0.3069, 0.3948], ["O", "2a", 0, 0.2751, 0.4345], ["O", "2a", 0, 0.492, 0.1102], ["O", "2a", 0, 0.8296, 0.1914], ["O", "2a", 0, 0.9726, 0.8], ["O", "4b", 0.1556, 0.4921, 0.6429], ["O", "4b", 0.1575, 0.9859, 0.3358], ["O", "4b", 0.1954, 0.7378, 0.001], ["O", "4b", 0.2054, 0.3739, 0.272], ["O", "4b", 0.236, 0.1276, 0.467]], "relaxed_in": "r²SCAN", "starting_structure": "a measured one from the Crystallography Open Database"}, "values": {"gap_slope_with_pressure_meV_per_GPa": 65.0, "gap_slope_with_log_volume_eV": -4.14, "least_direct_gap_slope_with_log_volume_eV": -3.74, "hydrostatic_bulk_modulus_GPa": 63.6}, "ground_state": {"method": "r²SCAN", "program": "dft", "energy_above_hull_meV_per_atom": 23, "band_gap_eV": 5.53, "magnetic_order": "none"}, "notes_on_the_results": {"notes": ["With 2% less and more volume (steps of 0.02 in ln V), and the shape and atoms relaxed, the pressure changes by +1.26 and −1.28 GPa, which is a bulk modulus of 63.6 GPa. Each 1% of volume changes a by 0.17%, b by 0.59% and c by 0.25%.", "The r²SCAN gap changes by +79 meV when squeezed and by −86 meV when stretched, so dE/d ln V is −4.14 eV and dE/dP is 65.0 meV per GPa.", "The least direct gap changes by +78 meV when squeezed and by −72 meV when stretched, so its dE/d ln V is −3.74 eV and its dE/dP is 58.8 meV per GPa.", "Its elastic constants didn't settle whether the structure is mechanically stable, and these results are for it with its symmetry kept.", "The remaining notes are on the crystal's structure and ground state.", "Another structure of this formula, a measured one (COD 4102582) in space group C2/c, lies 14 meV per atom below the crystal."]}, "run_times": {"this_property": ["r²SCAN relaxation in a fixed cell, 8 runs (52 atoms, 80 k-points): from 55 s (7 steps) to 2.3 min (8 steps) on 16 vCPUs, summing to 13 min.", "r²SCAN single point with band energies, 3 runs (52 atoms): from 25 s (18 k-points, bands at 36 k-points) to 28 s (16 k-points, bands at 39 k-points) on 16 vCPUs, summing to 79 s.", "Together these used 3.9 vCPU-hours."]}}